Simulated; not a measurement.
{"formula": "Bi3O4F", "space_group": "C2/c", "property": "orbital make-up of the electronic states", "method": {"name": "r²SCAN, with Löwdin's projections of the states", "program": "our DFT code", "known_error": "In our tests on 61 crystals, our DFT code and VASP agreed within 0.05 eV on a centre and 1 point on a share nine times in ten, but another choice of orbitals often changes a share by 10 to 60% of itself, and typically moves a centre by 0.1 eV, or by 0.3 for an early metal's d and 0.7 for a metal's p."}, "notes": ["Our DFT code projects the states on free atoms' orbitals, made orthogonal by Löwdin's method, and our own script averages over energy, so counts and shares are approximate.", "A shell's centre is the mean energy of the middle 80% of its filled states, over all its element's atoms, and its marks are the means around their 10% and 90% points. Its count includes its share of the bonds, so a formally empty shell has one too.", "What a shell has below the lowest energy that is counted, as in the 2s bands of N, O and F, is left out, so its count can be short.", "Energies are from the valence-band top, and states are counted down to −12 eV, or −17 for Bi 6s. A shell may have gaps between its marks, so its centre is a mean and needn't be a level. Weight in a distant band can pull a mark far out, and the centre too.", "The shares of the highest filled and the lowest empty state are means over any states that are degenerate with them. Those within 0.3 eV can differ, since a flatter band nearby can outweigh that state.", "The rest of the states lies in shells that aren't named, such as most elements' outer s, or in no orbital, as between the atoms.", "These states are calculated without spin–orbit coupling, which would split Bi 6p.", "The remaining notes are on the crystal's structure and ground state.", "With spin–orbit coupling a gap in r²SCAN is usually too narrow, so it needn't be nearer the real one than the gap without."], "caution": "The crystal's structure or ground state is in some doubt; see the notes after the results.", "structure": {"cell": {"a": 17.566, "b": 5.648, "c": 5.762, "beta": 100.19}, "sites": [["Bi", "4e", 0, 0.7091, 0.25], ["Bi", "8f", 0.1567, 0.2093, 0.2829], ["O", "8f", 0.07, 0.4327, 0.111], ["O", "8f", 0.1013, 0.0448, 0.5485], ["F", "4c", 0.25, 0.25, 0]], "relaxed_in": "r²SCAN", "starting_structure": "a calculated one from the Materials Project"}, "values": {"filled_shells": {"Bi 6s": {"electrons_per_atom": 1.7, "centre_eV": -8.23, "lower_mark_eV": -10.2, "upper_mark_eV": -1.1}, "Bi 6p": {"electrons_per_atom": 1.4, "centre_eV": -3.54, "lower_mark_eV": -5.0, "upper_mark_eV": -1.3}, "O 2p": {"electrons_per_atom": 5.0, "centre_eV": -2.54, "lower_mark_eV": -5.8, "upper_mark_eV": -0.9}, "F 2p": {"electrons_per_atom": 5.7, "centre_eV": -3.31, "lower_mark_eV": -4.6, "upper_mark_eV": -2.1}}, "shares_within_0.3_eV_of_the_valence_band_top_percent": {"O 2p": 71, "Bi 6s": 19, "Bi 6p": 4, "F 2p": 3, "the rest": 3}, "shares_within_0.3_eV_of_the_conduction_band_bottom_percent": {"Bi 6p": 69, "O 2p": 13, "Bi 6s": 2, "F 2p": 2, "the rest": 15}, "shares_of_the_highest_filled_state_percent": {"O 2p": 72, "Bi 6s": 20, "Bi 6p": 3, "F 2p": 3, "the rest": 2}, "shares_of_the_lowest_empty_state_percent": {"Bi 6p": 71, "O 2p": 5, "Bi 6s": 4, "the rest": 19}}, "ground_state": {"method": "r²SCAN", "program": "our DFT code", "energy_above_hull_meV_per_atom": 31, "magnetic_order": "none"}, "notes_on_the_results": {"notes": ["The remaining notes are on the crystal's structure and ground state.", "Another structure of this formula, one from the Materials Project in space group P2/c, lies 17 meV per atom below the crystal.", "Without spin–orbit coupling, a wide gap in r²SCAN of an oxide of Bi is typically within about 10% of the measured edge of absorption."]}, "run_times": {"this_property": ["Our DFT code, r²SCAN single point with density of states (16 atoms, 5×5×5 k-mesh, 1,210-point k-mesh for the density of states): 51 s on 16 vCPUs (AMD EPYC)."]}}